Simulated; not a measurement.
{"molecule": "ZnMe(dmae)", "what": "How (2-dimethylaminoethoxo)(methyl)zinc ionises, takes up an electron and breaks into ions, in the gas", "formula": "C5H13NOZn", "ligands": {"Me": "methyl", "dmae": "2-dimethylaminoethoxo"}, "about": "Each species is calculated as one molecule in vacuum, in its lowest form found. Molecules are chosen to fill series, and some have never been made.", "series": ["The ions of MMe(dmae), in the gas", "The ions of Zn(dmae)X, in the gas", "The ions of ZnMeX, in the gas", "The ions of ZnMe₂₋ₙ(dmae)ₙ, in the gas", "Ions by the loss of Me from MMe(dmae), in the gas", "Ions by the loss of X from Zn(dmae)X, in the gas", "Ions by the loss of Me from ZnMeX, in the gas", "Ions by the loss of dmae from MMe(dmae), in the gas", "Ions by the loss of dmae from Zn(dmae)X, in the gas", "Ions by the loss of X from ZnMeX, in the gas"], "method": {"program": "PySCF 2.15.1, with density fitting. Our own code converges most of its orbitals, by direct minimisation, moves the atoms, and does some of its sums in a faster order.", "structures": "Relaxed in ωB97X-D3(BJ) and def2-TZVP (def2-SVP on C and H past 12 atoms), with core potentials beyond Kr, and with diffuse s and p functions for an anion. Differences of its forces gave the harmonic vibrations. Hirshfeld's charges and spins rest on spherical, spin-restricted Hartree–Fock atoms in their ground configurations, with fractional fillings.", "search": "A neutral's shapes, conformers and spins were searched with the learned potential OrbMol-v2, and then with DFT. Each ion was relaxed in its likely spins, first in def2-SVP, from the neutral's structure, from forms that the potential proposed and, with up to 8 atoms, from stretched and bent ones. It's the lowest form that any start reached, even if its bonds changed. Other isomers weren't searched for, and may lie lower. dmae⁺ was also given a start with a hydrogen moved on to its N. For dmae⁺, a low form with other bonds that the search had passed over was then tried in ωB97M-V. Whatever its spin, such a further form is given only if, with the shared terms, it's over 0.05 eV below the first in ωB97M-V, and below it in another functional too.", "energies": "Differences of single points on those structures, with all electrons and scalar relativity (X2C), in x2c-TZVPPall with diffuse s, p and d functions (on H, x2c-TZVPall with a diffuse s). Each electronic state is the lowest found in ωB97X-D3(BJ), and the other methods start from it. Open shells are unrestricted, and so is a singlet where that was found to lower it. The main method is ωB97M-V, whose VV10 term is added after convergence, and B2GP-PLYP is a double hybrid. Each species has the spin that is lowest in ωB97M-V, unless all three other functionals put another lower. PBE0, and r²SCAN more so, tend to spread a hole or an extra electron too widely, which makes such ions too stable. An anion counts only if it holds its electron, in ωB97M-V and at its own structure, since the energy of one that doesn't depends on the basis.", "shared_terms": "Every method's value includes the same spin–orbit shift, from two-component X2C with Boettger's screening, in a split-valence basis, with 30% exact and 70% non-collinear Slater exchange, whose spin part is scaled where a transition metal's spin would otherwise change. In tests that scaling itself lowered a state by up to 0.14 eV (2% of an ionisation energy), and which states had it isn't recorded. The shift can also miss much of a degenerate level's lowering, which matters most in small radicals of heavy metals. Adiabatic values and thresholds are for 0 K, with the same unscaled zero-point energies. Vertical ones have none. An affinity is positive where the anion lies below the neutral.", "neutrals_whose_search_was_refined_in_PBE0-D3(BJ)_in_dft": ["ZnMe(dmae)", "Zn(dmae)", "CH3", "ZnMe", "dmae"]}, "checks_against_measurements": ["On 58 measured vertical ionisation energies of main-group molecules (all closed-shell, and mostly halides, hydrides and organics), ωB97M-V is off by a mean of 0.14 eV (1.3%), which passes the limit of 3% that was set beforehand, as do its trends. It had no case like this one, so this counts as unchecked.", "On 34 measured adiabatic ionisation energies of main-group molecules (mostly small hydrides, halides and alkyls, and none of Ga, In, Sn or Zn), ωB97M-V is off by a mean of 0.16 eV (1.6%), which passes the limit of 3% that was set beforehand, as do its trends. It had no case like this one, so this counts as unchecked.", "On 16 measured thresholds of dissociative ionisation (of halomethanes, three hydrides and three carbonyls), ωB97M-V is off by a mean of 0.25 eV (2.1%), which passes the limit of 3% that was set beforehand, as do its trends. It had no case like this one, so this counts as unchecked.", "Vertical affinities and the other thresholds have no check of their own."], "check_of_the_search": "120 of these molecules, of up to 25 atoms, were drawn at random and calculated again from other starts, with twice the search. Of 63 main-group ones, 59 kept their ionisation energies and adiabatic affinity within 0.05 eV (about 0.5% of an ionisation energy), and in 1 a value changed by over 0.2 eV or only one search found the ion. Of 57 with a transition metal, 54 kept their ionisation energies and adiabatic affinity within 0.05 eV (about 0.5% of an ionisation energy), and in none a value changed by over 0.2 eV or only one search found the ion.", "check_in_a_second_code": "Psi4 1.11 repeated ωB97M-V's single points for 56 small molecules drawn at random, from its own first guess and with no search for the electronic state. Of 99 adiabatic ionisation energies and affinities, 88 agree within 0.02 eV (about 0.2% of an ionisation energy, or 1% of an affinity), and 9 differ by over 0.1 eV. In 8 of those Psi4's total energies are the higher, as they would be if it stopped in a higher state. The median difference is 0.3 meV. ", "ionisation": {"vertical_ionisation_energy": {"eV": {"ωB97M-V": 8.72, "PBE0-D3(BJ)": 8.45, "r²SCAN-D4": 8.18, "B2GP-PLYP-D3(BJ)": 8.81}, "agreement": "They agree on its sign, and span 0.63 eV (7% of ωB97M-V's).", "of_which_eV": {"spin–orbit": 0.0}}, "adiabatic_ionisation_energy": {"the_ion_is": "rearranged", "eV": {"ωB97M-V": 7.67, "PBE0-D3(BJ)": 7.46, "r²SCAN-D4": 7.38, "B2GP-PLYP-D3(BJ)": 7.67}, "agreement": "They agree on its sign, and span 0.29 eV (4% of ωB97M-V's).", "of_which_eV": {"zero-point": -0.05, "spin–orbit": 0.0}}, "the_ion's_relaxation_from_the_neutral's_structure_in_ωB97M-V_eV": -1.0, "the_orbital_that_is_emptied_in_ωB97M-V": {"percent_on": {"O 2p": 75, "H 1s": 14, "C 2p": 4}, "rms_radius_Å": 1.4, "without_that_electron_it_is_a": "doublet"}, "notes": ["ZnMe(dmae)⁺ has 1 stretched or broken Zn–N bond (4.64 Å).", "A spectrum is unlikely to show the adiabatic value, since that form is so unlike the neutral, and a barrier may lie between them.", "In the search's def2-SVP, the lowest form with the neutral's bonds is a doublet 0.3 eV higher, which may not be a minimum."]}, "attachment": {"notes": ["At the neutral's structure, ZnMe(dmae)⁻ isn't bound in these calculations, so no vertical affinity is given.", "No form of ZnMe(dmae)⁻ was found that holds its electron and lies less than 1 eV above ZnMe(dmae), in ωB97X-D3(BJ) and without zero-point energy.", "With its dipole of 4.3 D in ωB97M-V, the neutral may hold an electron very weakly at its own structure, farther out than these bases reach."]}, "breaking": {"a_threshold_is": "The least energy that an electron has to bring, for two parts at rest in their lowest forms. An ion can appear later than that, since no barrier or rate of breaking is calculated, and attachment happens only at the molecule's resonances, which aren't calculated either. A negative threshold means that the step gives out energy. To break a bond into neutrals or an ion pair, an electron usually has to excite the molecule first, which can take several eV more than the energy given. Only the breaks that are listed were calculated, and another, such as one within a ligand or the loss of H2 or HX, may need less.", "breaks": [{"parts": [{"species": "Zn(dmae)", "name": "(2-dimethylaminoethoxo)zinc", "spins": {"Zn(dmae)": "doublet", "Zn(dmae)⁺": "singlet", "Zn(dmae)⁻": "singlet"}, "in_ωB97M-V_eV": {"adiabatic ionisation energy": 6.55, "adiabatic electron affinity, to Zn(dmae)⁻ (rearranged)": 1.27}, "notes": ["In ωB97M-V the form found of Zn(dmae)⁺ lies 0.26 eV above Zn and dmae⁺ (rearranged), so it's at best metastable, and a loose complex of those would be lower.", "Zn(dmae)⁻ has 1 stretched or broken Zn–N bond (4.97 Å)."]}, {"species": "CH3", "name": "methyl radical", "spins": {"CH3": "doublet", "CH3⁺": "singlet", "CH3⁻": "singlet"}, "in_ωB97M-V_eV": {"adiabatic ionisation energy": 9.74, "adiabatic electron affinity": 0.05}}], "thresholds": [{"bond dissociation energy at 0 K": "ZnMe(dmae) → Zn(dmae) + CH3", "eV": {"ωB97M-V": 3.23, "PBE0-D3(BJ)": 3.1, "r²SCAN-D4": 2.96, "B2GP-PLYP-D3(BJ)": 3.12}, "agreement": "They agree on its sign, and span 0.27 eV (8% of ωB97M-V's).", "of_which_eV": {"zero-point": -0.16, "spin–orbit": 0.0}}, {"dissociative ionisation": "e⁻ + ZnMe(dmae) → Zn(dmae)⁺ + CH3 + 2 e⁻", "eV": {"ωB97M-V": 9.79, "PBE0-D3(BJ)": 9.69, "r²SCAN-D4": 9.65, "B2GP-PLYP-D3(BJ)": 9.65}, "agreement": "They agree on its sign, and span 0.14 eV (1% of ωB97M-V's).", "of_which_eV": {"zero-point": -0.13, "spin–orbit": 0.0}, "dissociation_energy_of_ZnMe(dmae)⁺_into_these_in_ωB97M-V_eV": 2.11}, {"dissociative ionisation": "e⁻ + ZnMe(dmae) → Zn(dmae) + CH3⁺ + 2 e⁻", "eV": {"ωB97M-V": 12.97, "PBE0-D3(BJ)": 13.09, "r²SCAN-D4": 13.11, "B2GP-PLYP-D3(BJ)": 12.9}, "agreement": "They agree on its sign, and span 0.21 eV (2% of ωB97M-V's).", "of_which_eV": {"zero-point": -0.12, "spin–orbit": 0.0}, "dissociation_energy_of_ZnMe(dmae)⁺_into_these_in_ωB97M-V_eV": 5.29}, {"dissociative attachment": "e⁻ + ZnMe(dmae) → Zn(dmae)⁻ (rearranged) + CH3", "eV": {"ωB97M-V": 1.96, "PBE0-D3(BJ)": 1.91, "r²SCAN-D4": 1.81, "B2GP-PLYP-D3(BJ)": 1.95}, "agreement": "They agree on its sign, and span 0.15 eV (8% of ωB97M-V's).", "of_which_eV": {"zero-point": -0.25, "spin–orbit": 0.0}}, {"dissociative attachment": "e⁻ + ZnMe(dmae) → Zn(dmae) + CH3⁻", "eV": {"ωB97M-V": 3.18, "PBE0-D3(BJ)": 3.17, "r²SCAN-D4": 3.09, "B2GP-PLYP-D3(BJ)": 3.17}, "agreement": "They agree on its sign, and span 0.09 eV (3% of ωB97M-V's).", "of_which_eV": {"zero-point": -0.19, "spin–orbit": 0.0}}, {"ion pair": "e⁻ + ZnMe(dmae) → Zn(dmae)⁺ + CH3⁻ + e⁻", "eV": {"ωB97M-V": 9.73, "PBE0-D3(BJ)": 9.76, "r²SCAN-D4": 9.78, "B2GP-PLYP-D3(BJ)": 9.7}, "agreement": "They agree on its sign, and span 0.08 eV (1% of ωB97M-V's).", "of_which_eV": {"zero-point": -0.16, "spin–orbit": 0.0}}]}, {"parts": [{"species": "ZnMe", "name": "methylzinc", "spins": {"ZnMe": "doublet", "ZnMe⁺": "singlet", "ZnMe⁻": "singlet"}, "in_ωB97M-V_eV": {"adiabatic ionisation energy": 7.25, "adiabatic electron affinity": 0.81}}, {"species": "dmae", "name": "2-dimethylaminoethoxyl radical", "spins": {"dmae": "doublet", "dmae⁺": "singlet", "dmae⁻": "singlet"}, "in_ωB97M-V_eV": {"adiabatic ionisation energy, to dmae⁺ (rearranged)": 4.69, "adiabatic electron affinity": 1.74}, "notes": ["dmae⁺ has 1 stretched or broken C–H bond (2.31 Å) and 1 new N–H contact at a bonding distance (1.03 Å).", "In the search's def2-SVP, the lowest form with the neutral's bonds is a triplet 3.1 eV higher, which may not be a minimum."]}], "thresholds": [{"bond dissociation energy at 0 K": "ZnMe(dmae) → ZnMe + dmae", "eV": {"ωB97M-V": 4.2, "PBE0-D3(BJ)": 3.93, "r²SCAN-D4": 3.85, "B2GP-PLYP-D3(BJ)": 4.33}, "agreement": "They agree on its sign, and span 0.48 eV (11% of ωB97M-V's).", "of_which_eV": {"zero-point": -0.15, "spin–orbit": 0.0}}, {"dissociative ionisation": "e⁻ + ZnMe(dmae) → ZnMe⁺ + dmae + 2 e⁻", "eV": {"ωB97M-V": 11.45, "PBE0-D3(BJ)": 11.23, "r²SCAN-D4": 11.29, "B2GP-PLYP-D3(BJ)": 11.56}, "agreement": "They agree on its sign, and span 0.33 eV (3% of ωB97M-V's).", "of_which_eV": {"zero-point": -0.11, "spin–orbit": 0.0}, "dissociation_energy_of_ZnMe(dmae)⁺_into_these_in_ωB97M-V_eV": 3.78}, {"dissociative ionisation": "e⁻ + ZnMe(dmae) → ZnMe + dmae⁺ (rearranged) + 2 e⁻", "eV": {"ωB97M-V": 8.89, "PBE0-D3(BJ)": 8.82, "r²SCAN-D4": 8.92, "B2GP-PLYP-D3(BJ)": 8.89}, "agreement": "They agree on its sign, and span 0.10 eV (1% of ωB97M-V's).", "of_which_eV": {"zero-point": -0.01, "spin–orbit": 0.0}, "dissociation_energy_of_ZnMe(dmae)⁺_into_these_in_ωB97M-V_eV": 1.21}, {"dissociative attachment": "e⁻ + ZnMe(dmae) → ZnMe⁻ + dmae", "eV": {"ωB97M-V": 3.39, "PBE0-D3(BJ)": 3.18, "r²SCAN-D4": 3.12, "B2GP-PLYP-D3(BJ)": 3.56}, "agreement": "They agree on its sign, and span 0.44 eV (13% of ωB97M-V's).", "of_which_eV": {"zero-point": -0.2, "spin–orbit": 0.0}}, {"dissociative attachment": "e⁻ + ZnMe(dmae) → ZnMe + dmae⁻", "eV": {"ωB97M-V": 2.46, "PBE0-D3(BJ)": 2.36, "r²SCAN-D4": 2.35, "B2GP-PLYP-D3(BJ)": 2.51}, "agreement": "They agree on its sign, and span 0.16 eV (7% of ωB97M-V's).", "of_which_eV": {"zero-point": -0.2, "spin–orbit": 0.0}}, {"ion pair": "e⁻ + ZnMe(dmae) → ZnMe⁻ + dmae⁺ (rearranged) + e⁻", "eV": {"ωB97M-V": 8.08, "PBE0-D3(BJ)": 8.07, "r²SCAN-D4": 8.19, "B2GP-PLYP-D3(BJ)": 8.12}, "agreement": "They agree on its sign, and span 0.12 eV (1% of ωB97M-V's).", "of_which_eV": {"zero-point": -0.07, "spin–orbit": 0.0}}]}], "notes": ["In ωB97M-V the lowest dissociative ionisation here is e⁻ + ZnMe(dmae) → ZnMe + dmae⁺ (rearranged) + 2 e⁻, at 8.89 eV. It's the lowest in the other methods too.", "Of the thresholds given, the lowest whose ion keeps its own bonds is e⁻ + ZnMe(dmae) → Zn(dmae)⁺ + CH3 + 2 e⁻, at 9.79 eV.", "In ωB97M-V the lowest dissociative attachment here is e⁻ + ZnMe(dmae) → Zn(dmae)⁻ (rearranged) + CH3, at 1.96 eV. It's the lowest in the other methods too.", "Of the thresholds given, the lowest whose ion keeps its own bonds is e⁻ + ZnMe(dmae) → ZnMe + dmae⁻, at 2.46 eV."]}, "structures": [{"species": "ZnMe(dmae)", "spin": "singlet", "in_ωB97X-D3(BJ)": {"parts": [{"part": "Zn", "count": 1, "Hirshfeld_charge_e": 0.47}, {"part": "Me", "count": 1, "distances_Å": {"Zn–C": 1.949}, "Hirshfeld_charge_e": -0.25}, {"part": "dmae", "count": 1, "distances_Å": {"Zn–O": 1.844, "Zn–N": 2.219}, "Hirshfeld_charge_e": -0.22}], "angles_degrees": {"C–Zn–N": [116], "C–Zn–O": [158], "N–Zn–O": [86]}, "zero_point_energy_eV": 4.928, "atoms_Å": "Zn 0.000 0.000 0.000; C 1.661 -0.827 -0.598; H 1.498 -1.770 -1.142; H 2.216 -0.149 -1.268; H 2.319 -1.048 0.260; O -1.814 0.207 0.262; C -2.196 1.407 0.853; C -1.087 1.978 1.748; N 0.206 1.950 1.040; C 1.347 2.040 1.948; C 0.287 2.976 -0.002; H -2.480 2.165 0.090; H -3.094 1.269 1.488; H -0.983 1.330 2.632; H -1.327 3.001 2.099; H 2.281 1.930 1.378; H 1.297 1.228 2.688; H 1.369 3.007 2.486; H 0.248 3.996 0.427; H 1.230 2.862 -0.557; H -0.547 2.863 -0.709"}}, {"species": "ZnMe(dmae)⁺", "spin": "doublet", "⟨S²⟩_in_ωB97M-V": 0.75, "starts_relaxed": {"by the learned potential": 20, "by DFT": 3}, "in_ωB97X-D3(BJ)": {"parts": [{"part": "Zn", "count": 1, "Hirshfeld_charge_e": 0.59, "Hirshfeld_spin": 0.0}, {"part": "Me", "count": 1, "distances_Å": {"Zn–C": 1.915}, "Hirshfeld_charge_e": -0.13, "Hirshfeld_spin": 0.0}, {"part": "dmae", "count": 1, "distances_Å": {"Zn–O": 1.819, "Zn–N": 4.645}, "Hirshfeld_charge_e": 0.54, "Hirshfeld_spin": 1.0}], "angles_degrees": {"C–Zn–N": [172], "C–Zn–O": [177], "N–Zn–O": [5]}, "zero_point_energy_eV": 4.881, "atoms_Å": "Zn 0.000 0.000 0.000; C 0.283 -1.706 -0.824; H -0.260 -2.491 -0.277; H -0.072 -1.694 -1.866; H 1.354 -1.958 -0.823; O -0.364 1.602 0.780; C 0.530 2.585 1.155; C -0.195 3.972 1.218; N -1.276 3.910 2.157; C -2.565 3.469 1.692; C -1.020 3.994 3.578; H 0.981 2.392 2.148; H 1.358 2.743 0.438; H -0.598 4.207 0.224; H 0.524 4.740 1.539; H -2.411 2.457 1.266; H -2.908 4.128 0.879; H -3.291 3.451 2.513; H -1.787 4.630 4.047; H -1.103 2.981 4.013; H -0.019 4.399 3.763"}}], "run_times": ["ωB97X-D3(BJ) relaxations of a neutral species, with its vibrations, and its single points in four functionals and with spin–orbit coupling, and its ions at that structure, its Hartree–Fock orbitals and its dipole in small fields, in PySCF, 3 runs (16 to 21 atoms): 694 to 1,168 s each on 8 vCPUs (AMD EPYC).", "search over the ions' shapes, conformers and spins, with the learned potential OrbMol-v2, 5 runs (4 to 21 atoms): 16 to 144 s each on 4 vCPUs (AMD EPYC).", "ωB97X-D3(BJ) relaxations of a cation, with its vibrations, and its single points in four functionals and with spin–orbit coupling, in PySCF, 3 runs (16 to 21 atoms): 469 to 1,385 s each on 8 vCPUs (AMD EPYC, Intel Xeon).", "ωB97X-D3(BJ) relaxations of an anion, in PySCF (21 atoms): 824 s on 8 vCPUs (AMD EPYC).", "ωB97X-D3(BJ) relaxations of an anion, with its vibrations, and its single points in four functionals and with spin–orbit coupling, in PySCF, 2 runs (16 to 17 atoms): 386 to 1,098 s each on 8 vCPUs (AMD EPYC).", "ωB97X-D3(BJ) relaxations of a neutral species, with its vibrations, and its single points in four functionals and with spin–orbit coupling, and its ions at that structure, its Hartree–Fock orbitals and its dipole in small fields, in PySCF, 2 runs (4 to 5 atoms): 35 to 249 s each on 4 vCPUs (AMD EPYC).", "ωB97X-D3(BJ) relaxations of a cation, with its vibrations, and its single points in four functionals and with spin–orbit coupling, in PySCF, 2 runs (4 to 5 atoms): 17 to 86 s each on 4 vCPUs (AMD EPYC).", "ωB97X-D3(BJ) relaxations of an anion, with its vibrations, and its single points in four functionals and with spin–orbit coupling, in PySCF, 2 runs (4 to 5 atoms): 29 to 119 s each on 4 vCPUs (AMD EPYC).", "ωB97X-D3(BJ) relaxations of a cation, with a single point in ωB97M-V, in PySCF (16 atoms): 28 s on 4 vCPUs (AMD EPYC)."]}